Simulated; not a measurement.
{"formula": "NaPb3", "space_group": "Pm-3m", "property": "surface energy and work function", "of": {"face": "(1 1 0)", "terminations": ["2 Pb, with NaPb at 1.73 Å beneath it as cut", "NaPb, with 2 Pb at 1.73 Å beneath it as cut"]}, "method": {"name": "r²SCAN on a slab", "program": "dft", "known_error": "In our r²SCAN tests, work functions were 0.2 eV too low on average and up to 0.7 (37 faces of 16 crystals), and five elements' mean surface energies within 21% of measurement; compounds' are untested."}, "notes": ["The surface stress is rough: in our test on one face of a metal, it went from 0.8 to 1.9 N/m with the mesh and the thickness.", "The cut breaks 17.7 Na–Pb (3.46 Å) and 17.7 Pb–Pb (3.46 Å) bonds per nm², for the two new faces together.", "The slab's two sides differ, so its energy and stress are their means, and any pair of numbers is in the order of the terminations.", "The slab is bare and stoichiometric. A learned potential (PET-OMat) chose its cut and starting positions, from which r²SCAN relaxed it, with its middle held. A reconstruction may have been missed, and no other thickness was tried.", "The values leave out spin–orbit coupling."], "values": {"mean_surface_energy_J_per_m2": 0.4, "work_function_eV": [3.89, 3.22], "mean_tensile_surface_stress_averaged_over_directions_N_per_m": 0.4, "outer_atoms_move_out_from_slab_middle_A": [{"Pb": -0.18}, {"Na": -0.17, "Pb": -0.18}]}, "structure": {"cell": {"a": 4.895}, "sites": [["Na", "1a", 0, 0, 0], ["Pb", "3c", 0, 0.5, 0.5]], "relaxed_in": "r²SCAN", "starting_structure": "a measured one from the Crystallography Open Database", "slab": {"atoms": 20, "thickness_A": 17.3, "surface_cell": {"a": 4.89, "b": 6.92, "gamma": 90.0}}}, "ground_state": {"method": "r²SCAN", "program": "dft", "energy_above_hull_meV_per_atom": 0, "magnetic_order": "none"}, "notes_on_the_results": {"notes": ["Another cut of this face gives 0.35 J/m².", "The remaining notes are on the crystal's structure and ground state.", "An estimate puts this formula's other structure higher. It rests on a stored DFT result in the DFT code's r²SCAN."]}, "run_times": {"this_property": ["The learned potential PET-OMat, first guess at the structure, which DFT may not use (4 atoms): 9 s on 4 vCPUs (AMD EPYC).", "The learned potential PET-OMat, screening and relaxations of candidate slabs, 3 runs (at most 112 atoms): from 27 s (1 face) to 1.8 min (9 faces) on 16 vCPUs (AMD EPYC), summing to 2.7 min.", "r²SCAN relaxation in a fixed cell, 5 runs (cell with vacuum): from 11 s (12 atoms, 64 k-points, 5 steps) to 38 s (20 atoms, 48 k-points, 5 steps) on 16 vCPUs (AMD EPYC), summing to 1.9 min.", "r²SCAN single point, 4 runs (cell with vacuum): from 13 s (24 atoms, 64 k-points) to 34 s (40 atoms, 48 k-points) on 16 vCPUs (AMD EPYC), summing to 1.7 min.", "r²SCAN single point, 6 runs: from 23 s (4 atoms, 2,016 k-points) to 80 s (8 atoms, 912 k-points) on 4 vCPUs (Intel Xeon), summing to 4.6 min.", "Together these used 2.0 vCPU-hours.", "These runs were for 5 cuts of its faces together."]}}